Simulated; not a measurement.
{"title": "Si₂H₆(g) → SiH₃* + SiH₃*, at two neighbouring rebonded atoms at a step's foot (bare Si and bare Si) on otherwise H-covered Si(001)-2×1 with rebonded SB steps", "sort": "dissociative adsorption", "process": "epitaxy on Si from the vapour, or its doping, pretreatment or contamination", "equation": "Si₂H₆(g) → SiH₃* + SiH₃*", "surface": "H-covered Si(001)-2×1 with rebonded SB steps: a strip of the top layer, three dimers long, that repeats every eight surface spacings. The steps cross its dimer rows, and the lower terrace's first atoms are bonded to their edges. Each dangling bond bears H, except at the reacting site. The site is two neighbouring rebonded atoms at a step's foot (Si and Si), which are bare. What it costs to uncover a site isn't counted. In the equation, * marks a group on the surface.", "molecules": ["disilane"], "series": [{"series": "dissociative adsorption, as the face changes (reaction: Si₂H₆(g) → SiH₃* + SiH₃*; crystal: Si; cover of the other sites: H)", "what_changes": "the face", "here": "(001)-2×1 with rebonded SB steps, at two neighbouring rebonded atoms at a step's foot (bare Si and bare Si)"}, {"series": "dissociative adsorption, as the reaction changes (crystal: Si; face: (001)-2×1 with rebonded SB steps; cover of the other sites: H; at two neighbouring rebonded atoms at a step's foot (bare Si and bare Si))", "what_changes": "the reaction", "here": "Si₂H₆(g) → SiH₃* + SiH₃*"}, {"series": "dissociative adsorption, as the site changes (reaction: Si₂H₆(g) → SiH₃* + SiH₃*; crystal: Si; face: (001)-2×1 with rebonded SB steps; cover of the other sites: H)", "what_changes": "the site", "here": "at two neighbouring rebonded atoms at a step's foot (bare Si and bare Si)"}, {"series": "dissociative adsorption, as the site's atoms change (reaction: Si₂H₆(g) → SiH₃* + SiH₃*; crystal: Si; face: (001)-2×1 with rebonded SB steps; cover of the other sites: H; site: two neighbouring rebonded atoms at a step's foot)", "what_changes": "the site's atoms", "here": "at two neighbouring rebonded atoms at a step's foot (bare Si and bare Si)"}], "method": {"slab": "The slab has 7 atomic layers, and was built at the bulk's r²SCAN+rVV10 lattice constants. Its lowest two layers are held, as is the underside's ending of H. The top's reconstruction and cover were chosen, and weren't tested against others. For this record DFT relaxed all but the 128 held atoms of the slab's 294 (Si₂₀₄H₉₀), in a periodic cell of 15.37 by 30.75 Å at 90° (4.73 nm²) that is 25 Å high.", "dft": "Plane-wave PAW DFT in our DFT code, with a cutoff of 510 eV (around which the plane waves fade out), the single k-point (0.25, 0.25), Gaussian smearing of 0.02 eV and a dipole correction. Each gas is one molecule in a box, at the same cutoff. Structures were converged on r²SCAN+rVV10's own forces, to 0.03 eV/Å unless a doubt says otherwise, by our optimiser, in which a learned potential only chooses the next point. Each energy is then a single point with a search for lower electronic states, magnetic ones included. The values in HSE06-D3(BJ), rev-vdW-DF2 and RPBE are such single points on r²SCAN+rVV10's structures, and not those methods' own minima or saddles. RPBE has no dispersion term, so can put a state that dispersion binds, as it does a large adsorbed molecule, far too high.", "search": "Paths were searched with the potential PET-MAD (PET-MAD-S 1.6, learned from r²SCAN without spin), with D3(BJ) added. From 2 choices of reacting atoms it relaxed 128 poses with the bonds half made, tried to climb from 18 of them to saddles, and drove the bonds from 10 other starts, and found 14 paths, repeats included. 5 of the lowest paths were then tried in DFT. The record gives one that runs downhill from the gas if there is one, and otherwise the lowest, preferring those without side reactions. Each saddle has a negative curvature in DFT, and was followed down on both sides. A lower path, or another reaction altogether, may exist. Any barrier between the gas and the path's start wasn't searched for in DFT.", "zero_point_terms": "They are harmonic, from the vibrations of 15 atoms at and around the reacting bonds, with all the others held. Each is for r²SCAN+rVV10's own states, and needn't suit a method whose value is between others."}, "known_errors": ["This sort of step missed our check against measurements. Against 3 measured activation energies of hydrides' and HCl's sticking on Si(001) and Ge(001), with zero-point terms added and the lowest of our mechanisms for each, r²SCAN+rVV10 was off by 0.33 eV on average (98% of their mean size), and too low in each. On the same structures the error was 0.26 eV (77%) in HSE06-D3(BJ), 0.21 eV (62%) in rev-vdW-DF2, 0.19 eV (57%) in RPBE. An apparent activation energy of sticking is only a rough measure of the saddle's energy from the gas.", "In 94 random steps of this kind, a second search with two to four times the tries found a path more than 0.1 eV lower, or one with no barrier, in 6, where barriers averaged 1.0 eV. Six slower ones hadn't ended, and neither search can find a mechanism that wasn't among its routes.", "On our structures, mostly of non-metals, VASP's single points repeated 133 of r²SCAN+rVV10's barriers to 0.008 eV on average (1% of their mean size), and 159 reaction energies to 0.012 eV (1%). A finer k-mesh moved such values by under 0.01 eV on average (under 1%), and by 0.17 eV at most.", "Energies are electronic ones, extrapolated to no smearing, with no zero-point, thermal or entropy terms and no spin–orbit coupling. They hold for this slab and coverage, and the slab's size wasn't varied for this case."], "reacting_bonds": {"site_and_mechanism": "SiH₃ goes to a surface Si atom and SiH₃ to the other", "bonds_to_form": ["Si295–Si23", "Si296–Si24"], "bonds_to_break": ["Si295–Si296"]}, "outcome": "One saddle was found on the path.", "values": [{"quantity": "barrier", "definition": "The energy of the saddle less that of the path's start.", "eV": {"r²SCAN+rVV10": 0.27, "HSE06-D3(BJ)": 0.24, "rev-vdW-DF2": 0.11, "RPBE": 0.27}, "agreement": "The slab's 3 methods with dispersion span 0.16 eV, or 59% of r²SCAN+rVV10's value.", "zero_point_term_to_add_eV": {"r²SCAN+rVV10": -0.01}}, {"quantity": "saddle's energy from the gas", "definition": "The energy of the saddle less that of the reactants apart. It's negative where the saddle lies below the gas's level.", "eV": {"r²SCAN+rVV10": -0.12, "HSE06-D3(BJ)": -0.35, "rev-vdW-DF2": -0.33, "RPBE": 0.48}, "agreement": "The slab's 3 methods with dispersion agree on the sign, and span 0.23 eV, or 192% of r²SCAN+rVV10's value. RPBE, without dispersion, has the opposite sign to r²SCAN+rVV10.", "zero_point_term_to_add_eV": {"r²SCAN+rVV10": 0.0}}, {"quantity": "reverse barrier", "definition": "The energy of the saddle less that of the path's end.", "eV": {"r²SCAN+rVV10": 2.62, "HSE06-D3(BJ)": 2.6, "rev-vdW-DF2": 2.41, "RPBE": 2.6}, "agreement": "The slab's 3 methods with dispersion span 0.21 eV, or 8% of r²SCAN+rVV10's value.", "zero_point_term_to_add_eV": {"r²SCAN+rVV10": -0.05}}, {"quantity": "largest rise", "definition": "Each method's own largest rise from one state to a later one, between the reactants and the products, among the states that it calculated. In r²SCAN+rVV10 it's from the path's start to the saddle.", "eV": {"r²SCAN+rVV10": 0.27, "HSE06-D3(BJ)": 0.24, "rev-vdW-DF2": 0.11, "RPBE": 0.48}, "agreement": "The slab's 3 methods with dispersion span 0.16 eV, or 59% of r²SCAN+rVV10's value.", "zero_point_term_to_add_eV": {"r²SCAN+rVV10": -0.01}}, {"quantity": "adsorption energy", "definition": "The energy of the path's start less that of the reactants apart. It's negative where the gas binds, before it reacts. Only places near the reacting sites were searched.", "eV": {"r²SCAN+rVV10": -0.39, "HSE06-D3(BJ)": -0.59, "rev-vdW-DF2": -0.44, "RPBE": 0.21}, "agreement": "The slab's 3 methods with dispersion agree on the sign, and span 0.20 eV, or 51% of r²SCAN+rVV10's value. RPBE, without dispersion, has the opposite sign to r²SCAN+rVV10.", "zero_point_term_to_add_eV": {"r²SCAN+rVV10": 0.01}}, {"quantity": "reaction energy", "definition": "The energy of the path's end less that of the reactants apart. It's negative where the step releases energy. The product is the minimum in which this path ends, and may not be the lowest.", "eV": {"r²SCAN+rVV10": -2.73, "HSE06-D3(BJ)": -2.96, "rev-vdW-DF2": -2.74, "RPBE": -2.12}, "agreement": "The slab's 3 methods with dispersion agree on the sign, and span 0.23 eV, or 8% of r²SCAN+rVV10's value. RPBE, without dispersion, has the same sign as r²SCAN+rVV10.", "zero_point_term_to_add_eV": {"r²SCAN+rVV10": 0.05}}], "rate_constants": {"about": "log₁₀ of rates in s⁻¹ over one saddle at one site, by harmonic transition-state theory. Each takes its method's energies, and r²SCAN+rVV10's quantum vibrations of the atoms that the zero-point terms cover, with those under 50 cm⁻¹ raised to that. The spread is that of the methods with dispersion. It isn't the whole error, since tunnelling, other paths, anharmonic motion and the other atoms' entropy are left out. None is given where a barrier is too low for the theory, or from a molecule that the method binds by under 3kT. They haven't been checked against measurements, and aren't rates of growth or etching.", "tables": [{"of": "From the gas over the saddle. It's for a free site and an ideal gas at 1 Torr, and holds while adsorbed molecules mostly desorb again. None is given where they would mostly fill the site.", "rates": [{"celsius": 400, "log10_per_second": {"r²SCAN+rVV10": 2.6, "HSE06-D3(BJ)": 4.3, "rev-vdW-DF2": 4.1, "RPBE": -2.0}, "spread_in_decades": 1.7}, {"celsius": 600, "log10_per_second": {"r²SCAN+rVV10": 2.5, "HSE06-D3(BJ)": 3.9, "rev-vdW-DF2": 3.7, "RPBE": -0.9}, "spread_in_decades": 1.4}, {"celsius": 800, "log10_per_second": {"r²SCAN+rVV10": 2.6, "HSE06-D3(BJ)": 3.7, "rev-vdW-DF2": 3.5, "RPBE": -0.3}, "spread_in_decades": 1.1}, {"celsius": 1000, "log10_per_second": {"r²SCAN+rVV10": 2.6, "HSE06-D3(BJ)": 3.5, "rev-vdW-DF2": 3.4, "RPBE": 0.2}, "spread_in_decades": 0.9}]}, {"of": "From the path's start over the saddle. The molecule can desorb instead, so this doesn't rank gases by how readily they react.", "rates": [{"celsius": 400, "log10_per_second": {"r²SCAN+rVV10": 9.9, "HSE06-D3(BJ)": 10.1, "rev-vdW-DF2": 11.0, "RPBE": null}, "spread_in_decades": 1.1}, {"celsius": 600, "log10_per_second": {"r²SCAN+rVV10": 10.3, "HSE06-D3(BJ)": 10.5, "rev-vdW-DF2": 11.2, "RPBE": null}, "spread_in_decades": 0.9}, {"celsius": 800, "log10_per_second": {"r²SCAN+rVV10": 10.6, "HSE06-D3(BJ)": 10.7, "rev-vdW-DF2": 11.3, "RPBE": null}, "spread_in_decades": 0.7}, {"celsius": 1000, "log10_per_second": {"r²SCAN+rVV10": 10.8, "HSE06-D3(BJ)": 10.9, "rev-vdW-DF2": 11.4, "RPBE": null}, "spread_in_decades": 0.6}]}, {"of": "Backwards from the path's end over the saddle.", "rates": [{"celsius": 400, "log10_per_second": {"r²SCAN+rVV10": -6.6, "HSE06-D3(BJ)": -6.5, "rev-vdW-DF2": -5.1, "RPBE": -6.5}, "spread_in_decades": 1.5}, {"celsius": 600, "log10_per_second": {"r²SCAN+rVV10": -2.2, "HSE06-D3(BJ)": -2.1, "rev-vdW-DF2": -1.0, "RPBE": -2.1}, "spread_in_decades": 1.2}, {"celsius": 800, "log10_per_second": {"r²SCAN+rVV10": 0.6, "HSE06-D3(BJ)": 0.7, "rev-vdW-DF2": 1.6, "RPBE": 0.7}, "spread_in_decades": 1.0}, {"celsius": 1000, "log10_per_second": {"r²SCAN+rVV10": 2.5, "HSE06-D3(BJ)": 2.6, "rev-vdW-DF2": 3.3, "RPBE": 2.6}, "spread_in_decades": 0.8}]}]}, "notes": ["HSE06-D3(BJ)'s values are less sure, since the program warned of the saddle (dispersion reference change)."], "states": {"about": "All of these are r²SCAN+rVV10's, unless a key names another method. An atom's number is its place in the cell, and a bonded neighbour is any atom within about 1.3 times the sum of the covalent radii, which at a saddle can be a mere contact. Energies count from the surface before the step, with any arriving gas far away. An imaginary wavenumber is from DFT's curvature along a direction that the optimiser's model gave, so its size is a lower limit. Stiff vibrations are the harmonic ones above 1300 cm⁻¹, of the atoms around the reacting bonds alone. Bader's charges are left out where their basins were doubtful, and on a slab with covalent bonds between like atoms, where their signs can mislead. Löwdin's are on another scale, and are too positive by the electrons that their orbitals miss, as their mean shows. Atoms' moments are Hirshfeld's. A slab's gap and edges are those of the whole thin slab at its k-points, surface states and underside included, so they aren't the material's own. Those points omit Γ, so they can overstate even the slab's gap, and serve only to compare states. Where a molecule has no bound empty level, its LUMO is a state of its box. The dipole is the whole cell's, and is positive where its positive end is on top.", "in_order": [{"state": "the surface before the step", "is": "a minimum", "bonded_neighbours_Å": {"Si23": "Si55 2.37, Si54 2.38, Si27 2.50", "Si24": "Si55 2.37, Si56 2.38, Si28 2.50"}, "loewdin_charges_e": {"Si23": 0.04, "Si24": 0.04, "mean of all atoms": 0.04}, "moments_muB": {"cell": 0.0, "Si24": -0.59, "Si23": 0.59}, "gap_eV": {"r²SCAN+rVV10": 1.2, "HSE06-D3(BJ)": 1.56}, "band_edges_from_the_vacuum_eV": {"r²SCAN+rVV10": {"highest_filled": -5.09, "lowest_empty": -3.89}, "HSE06-D3(BJ)": {"highest_filled": -5.27, "lowest_empty": -3.71}}, "dipole_e_Å": 0.45}, {"state": "the arriving gas", "is": "a molecule of Si₂H₆", "lengths_Å": {"Si295–Si296": 2.34}, "stiff_vibrations_per_cm": [2209, 2214, 2215, 2216, 2224, 2225], "bonded_neighbours_Å": {"Si295": "H300 1.48, H301 1.48, H302 1.48, Si296 2.34", "Si296": "H299 1.48, H298 1.48, H297 1.48, Si295 2.34"}, "loewdin_charges_e": {"Si295": 0.4, "Si296": 0.4, "mean of all atoms": 0.05}, "homo_lumo_gap_eV": {"r²SCAN+rVV10": 7.19, "HSE06-D3(BJ)": 7.45}}, {"state": "the path's start", "is": "a minimum", "energy_eV": -0.39, "lengths_Å": {"Si295–Si23": 3.7, "Si296–Si24": 3.73, "Si295–Si296": 2.34}, "stiff_vibrations_per_cm": [2183, 2189, 2191, 2198, 2208, 2214], "bonded_neighbours_Å": {"Si23": "Si55 2.37, Si54 2.38, Si27 2.50", "Si24": "Si55 2.37, Si56 2.38, Si28 2.50", "Si295": "H302 1.49, H300 1.49, H301 1.49, Si296 2.34", "Si296": "H299 1.49, H297 1.49, H298 1.49, Si295 2.34"}, "loewdin_charges_e": {"Si23": 0.03, "Si24": 0.03, "Si295": 0.37, "Si296": 0.38, "mean of all atoms": 0.04}, "moments_muB": {"cell": 0.0, "Si24": -0.53, "Si23": 0.52}, "gap_eV": {"r²SCAN+rVV10": 1.2, "HSE06-D3(BJ)": 1.54}, "dipole_e_Å": 0.46}, {"state": "the saddle", "is": "a saddle", "energy_eV": -0.12, "lengths_Å": {"Si295–Si23": 2.89, "Si296–Si24": 3.09, "Si295–Si296": 2.39}, "angles_deg": {"Si296–Si295–Si23": 80, "Si295–Si296–Si24": 84}, "imaginary_wavenumber_per_cm": 250, "stiff_vibrations_per_cm": [2070, 2107, 2164, 2183, 2188, 2210], "bonded_neighbours_Å": {"Si23": "Si55 2.36, Si54 2.40, Si27 2.51, Si295 2.89", "Si24": "Si55 2.37, Si56 2.41, Si28 2.52", "Si295": "H300 1.49, H302 1.49, H301 1.51, Si296 2.39, Si23 2.89", "Si296": "H299 1.48, H297 1.48, H298 1.50, Si295 2.39"}, "loewdin_charges_e": {"Si23": 0.06, "Si24": 0.0, "Si295": 0.36, "Si296": 0.37, "mean of all atoms": 0.04}, "moments_muB": {"cell": 0.0, "Si24": -0.24, "Si23": 0.21}, "gap_eV": {"r²SCAN+rVV10": 0.96, "HSE06-D3(BJ)": 1.26}, "dipole_e_Å": 0.37}, {"state": "the path's end", "is": "a minimum", "energy_eV": -2.73, "lengths_Å": {"Si295–Si23": 2.35, "Si296–Si24": 2.34, "Si295–Si296": 4.05}, "stiff_vibrations_per_cm": [2193, 2196, 2202, 2208, 2210, 2218], "bonded_neighbours_Å": {"Si23": "Si295 2.35, Si55 2.39, Si54 2.40, Si27 2.51", "Si24": "Si296 2.34, Si55 2.39, Si56 2.40, Si28 2.51", "Si295": "H302 1.48, H300 1.49, H301 1.49, Si23 2.35", "Si296": "H298 1.49, H297 1.49, H299 1.49, Si24 2.34"}, "loewdin_charges_e": {"Si23": 0.02, "Si24": 0.03, "Si295": 0.4, "Si296": 0.4, "mean of all atoms": 0.04}, "gap_eV": {"r²SCAN+rVV10": 1.42, "HSE06-D3(BJ)": 1.86}, "dipole_e_Å": 0.45}]}, "structures": {"about": "Positions in Å of the reacting groups and the atoms that hold them, with the vacuum along +z. The slab is periodic in its plane, so two bonded atoms may be printed a cell apart. The minima and saddles are r²SCAN+rVV10's.", "the path's start": "Si23 7.70 10.66 13.68; Si24 11.52 10.65 13.69; Si27 7.75 13.15 13.55; Si28 11.47 13.15 13.56; Si54 5.76 9.87 12.55; Si55 9.61 9.83 12.54; Si56 13.46 9.87 12.55; Si295 9.02 8.23 16.14; Si296 9.73 10.31 16.96; H297 9.59 11.41 15.97; H298 8.89 10.64 18.13; H299 11.15 10.24 17.41; H300 9.63 7.89 14.83; H301 9.43 7.18 17.12; H302 7.54 8.18 16.01", "the saddle": "Si23 7.76 10.64 13.65; Si24 11.45 10.63 13.75; Si27 7.75 13.15 13.55; Si28 11.48 13.15 13.55; Si54 5.77 9.86 12.57; Si55 9.63 9.84 12.45; Si56 13.42 9.87 12.60; Si295 8.82 8.91 15.71; Si296 9.83 10.98 16.36; H297 9.69 12.25 15.61; H298 8.81 11.09 17.46; H299 11.13 10.88 17.07; H300 9.30 8.09 14.57; H301 9.48 8.30 16.92; H302 7.38 8.68 16.01", "the path's end": "Si23 7.70 10.62 13.76; Si24 11.51 10.63 13.75; Si27 7.75 13.13 13.57; Si28 11.47 13.13 13.56; Si54 5.77 9.88 12.55; Si55 9.61 9.85 12.53; Si56 13.46 9.88 12.55; Si295 7.59 9.71 15.92; Si296 11.64 9.97 15.99; H297 12.93 10.44 16.54; H298 10.54 10.60 16.77; H299 11.56 8.49 16.14; H300 6.23 9.15 16.15; H301 8.58 8.60 16.06; H302 7.87 10.72 16.97"}, "run_times": ["relaxations with the learned potential PET-MAD and D3(BJ) (294 atoms): 71 s on 8 vCPUs (AMD EPYC).", "r²SCAN+rVV10 relaxation in our DFT code, with the learned potential PET-MAD choosing the steps, 8 runs (294 to 302 atoms): 147 to 1,146 s each on 16 vCPUs (AMD EPYC, Intel Xeon).", "a run of our DFT code that needed more memory, 9 runs (294 to 302 atoms): 165 to 524 s each on 16 vCPUs (AMD EPYC, Intel Xeon).", "r²SCAN+rVV10 single point in our DFT code, with a search for lower electronic states, 7 runs (294 to 302 atoms): 301 to 699 s each on 32 vCPUs (AMD EPYC).", "search for the step's paths with the learned potential PET-MAD and D3(BJ) (302 atoms): 8,234 s on 16 vCPUs (Intel Xeon).", "r²SCAN+rVV10 relaxation of a molecule in our DFT code, with the learned potential PET-MAD choosing the steps (8 atoms): 16 s on 8 vCPUs (AMD EPYC).", "r²SCAN+rVV10 single point of a molecule in our DFT code, with a search for lower electronic states (8 atoms): 25 s on 8 vCPUs (AMD EPYC).", "r²SCAN+rVV10 search for saddles and their ends in our DFT code, with the learned potential PET-MAD choosing the steps (302 atoms): 13,168 s on 16 vCPUs (AMD EPYC).", "r²SCAN+rVV10 single point in our DFT code, with a search for lower electronic states, 4 runs (302 atoms): 491 to 622 s each on 16 vCPUs (AMD EPYC, Intel Xeon).", "rev-vdW-DF2 single point of a molecule in our DFT code, with a search for lower electronic states (8 atoms): 11 s on 8 vCPUs (AMD EPYC).", "RPBE single point of a molecule in our DFT code, with a search for lower electronic states (8 atoms): 6 s on 8 vCPUs (AMD EPYC).", "HSE06-D3(BJ) single point of a molecule in our DFT code, with a search for lower electronic states (8 atoms): 13 s on 8 vCPUs (AMD EPYC).", "rev-vdW-DF2 single point in our DFT code, with a search for lower electronic states (294 atoms): 193 s on 32 vCPUs (AMD EPYC).", "RPBE single point in our DFT code, with a search for lower electronic states (294 atoms): 296 s on 16 vCPUs (AMD EPYC).", "HSE06-D3(BJ) single point in our DFT code, with a search for lower electronic states (294 atoms): 47 s on one H200.", "rev-vdW-DF2 single points on 3 structures in our DFT code, with a search for lower electronic states (302 atoms): 915 s on 32 vCPUs (AMD EPYC).", "RPBE single points on 3 structures in our DFT code, with a search for lower electronic states (302 atoms): 998 s on 16 vCPUs (AMD EPYC).", "HSE06-D3(BJ) single points on 3 structures in our DFT code, with a search for lower electronic states (302 atoms): 161 s on one H200.", "r²SCAN+rVV10 force constants by finite differences in our DFT code, 4 runs (294 to 302 atoms): 3,507 to 21,291 s each on 16 vCPUs (AMD EPYC).", "r²SCAN+rVV10 force constants by finite differences in our DFT code (8 atoms): 80 s on 8 vCPUs (AMD EPYC)."]}